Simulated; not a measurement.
{"formula": "Ta2Se2S", "space_group": "P2_1/m", "property": "Bader charges", "method": {"name": "r²SCAN, with Bader's analysis of the density", "program": "our DFT code", "known_error": "In our tests on over 100 crystals, our DFT code's and VASP's mean charges of an element differed by 0.01 e in the median, and by about 0.3 e at most, in perchlorates, where our DFT code's match a calculation with all the electrons."}, "notes": ["Sites are numbered by element in the order of the structure's list, and are given only where an element's atoms differ by 0.05 e or more.", "A Bader charge is not an oxidation state: in a salt it's usually smaller, and in an alloy it also counts how the atoms share the space.", "Our own script averages the atoms' charges, and gives any maximum of the density on a bond between two like atoms of a non-metal or metalloid to those atoms.", "Electrons between the atoms, as in an electride, count as an atom's unless the density has a maximum there.", "The values leave out spin–orbit coupling."], "values": {"mean_charges_e": {"Ta": 1.48, "Se": -0.93, "S": -1.09}, "charges_of_unlike_sites_e": {"Ta1": 1.51, "Ta2": 1.44, "Se1": -0.83, "Se2": -1.03}, "mean_basin_volumes_Å3": {"Ta": 14.0, "Se": 24.2, "S": 21.1}}, "structure": {"cell": {"a": 6.478, "b": 3.42, "c": 9.129, "beta": 105.03}, "sites": [["Ta", "2e", 0.1193, 0.25, 0.1363], ["Ta", "2e", 0.3277, 0.25, 0.5086], ["Se", "2e", 0.7244, 0.25, 0.013], ["Se", "2e", 0.9708, 0.25, 0.657], ["S", "2e", 0.5116, 0.25, 0.3054]], "relaxed_in": "r²SCAN", "starting_structure": "a calculated one, made by putting other elements into a structure from the Materials Project or the Crystallography Open Database and relaxing it with the learned potential PET-OMat"}, "ground_state": {"method": "r²SCAN", "program": "our DFT code", "energy_above_hull_meV_per_atom": 19, "magnetic_order": "none"}, "run_times": {"this_property": ["Our DFT code, r²SCAN single point with Bader charges (10 atoms, 480 k-points): 15 s on 16 vCPUs (AMD EPYC)."]}}